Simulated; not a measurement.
{"formula": "Ta2Ni3Si", "space_group": "P6_3/mmc", "property": "magnetic ordering temperature, exchange couplings and magnons", "method": {"name": "r²SCAN linear response, with a classical Monte Carlo", "program": "The DFT code and UppASD 6.0.2"}, "notes": ["The spins are turned slightly, with all the electrons free to relax, and the energy is mapped on E = −Σ J e·e over pairs of unit vectors, so a positive J favours parallel spins.", "The Curie–Weiss temperature is much rougher than an ordering temperature, and can have the wrong sign where couplings compete.", "A coupling's neighbours are the number of such pairs that an atom of its first site has, on average.", "The values leave out spin–orbit coupling.", "The remaining notes are on the crystal's structure and ground state.", "r²SCAN can give a metal moments that are too large, or that the real one lacks, and can choose the wrong order."], "caution": "Some of these results are doubtful; see the notes after them.", "values": {"curie_temperature_K": 465, "mean_field_temperature_K": 599, "curie_weiss_temperature_K": 594, "model_keeps_the_order": true, "magnon_bandwidth_meV": 773, "spin_wave_stiffness_meV_Å2": 821, "exchange_stiffness_pJ_per_m": 12, "mean_spins_with_what_they_induce_μB": {"Ta": 0.66, "Ni": 0.53}, "chief_couplings": [{"pair": "Ni–Ni", "distance_Å": 2.39, "neighbours": 2, "J_meV": 15.7}, {"pair": "Ni–Ni", "distance_Å": 2.44, "neighbours": 2, "J_meV": 17.0}, {"pair": "Ta–Ni", "distance_Å": 2.75, "neighbours": 3, "J_meV": 9.1}, {"pair": "Ta–Ni", "distance_Å": 2.81, "neighbours": 6, "J_meV": 10.5}, {"pair": "Ta–Ta", "distance_Å": 2.86, "neighbours": 1, "J_meV": 45.1}, {"pair": "Ta–Ta", "distance_Å": 2.95, "neighbours": 3, "J_meV": 9.5}]}, "structure": {"cell": {"a": 4.832, "c": 7.614}, "sites": [["Ta", "4f", "1/3", "2/3", 0.0623], ["Ni", "6h", 0.8313, 0.6626, 0.25], ["Si", "2a", 0, 0, 0]], "relaxed_in": "r²SCAN", "starting_structure": "a calculated one from the Materials Project"}, "ground_state": {"method": "r²SCAN", "program": "dft", "energy_above_hull_meV_per_atom": 19, "magnetic_order": "ferromagnetic"}, "notes_on_the_results": {"notes": ["In this calculation it is a metal.", "All of one atom's couplings add up to: Ta +159, Ni +152 meV. The model fades them out between 12 and 24 Å, and each sum is of the faded ones, though the chief couplings are given whole.", "In the model this order is stable against every small turn, so no spiral, canting or other order lies lower.", "Moments this small change their size as they turn, which the model leaves out, so the temperatures may be wrong by a factor of two or more.", "The magnons are from linear spin-wave theory without anisotropy. The higher magnons would be broadened by the electrons' spin flips. The model holds these small moments at a fixed size, so its magnons may be far off.", "The response is on a k-mesh of 700 points, with a smearing of 0.1 eV.", "A metal's distant couplings converge slowly. In our test on 142 metals of up to 16 atoms, by the force theorem, a k-mesh 1.5 times as fine, with the couplings faded out by 36 Å, changed the mean-field temperature by a median 1%. It changed those stiffnesses and magnon speeds that we would give as values by a median 3%, and one in ten by over 14%, and it reversed the order's stability against small turns in 9 of the metals."]}, "run_times": {"this_property": ["r²SCAN single point (12 atoms, 144 k-points, spin-polarised, light settings): 12 s on 4 vCPUs (AMD EPYC).", "r²SCAN single point with exchange couplings (12 atoms, 700 k-points, spin-polarised): 14 min on 16 vCPUs (Intel Xeon).", "UppASD, classical Heisenberg Monte Carlo temperature scan with the model's ground state and spin waves (10 spins and 18,750 couplings per cell, supercells of some thousands of spins): 12 min on 4 vCPUs (AMD EPYC).", "Together these used 4.4 vCPU-hours."]}}